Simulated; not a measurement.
{"material": "A free film of non-polar orthorhombic (Pbcn) HfO2 with (001) faces, 6 layers of cations thick, at its crystal's own lattice, with 1 × (H2O taken up) on each face of the cell", "series": ["A free film of HfO2 with faces that come from the fluorite cube's {100}, 6 layers of cations thick, at its crystal's own lattice, with 1 × (H2O taken up) on each face of the cell. What changes is the phase and its face.", "A free film of non-polar orthorhombic (Pbcn) HfO2 with (001) faces, 6 layers of cations thick, at its crystal's own lattice, with both faces ended alike. What changes is the ending.", "A free film of a compound in the phase non-polar orthorhombic (Pbcn) with (001) faces, 6 layers of cations thick, at its crystal's own lattice, with 1 × (H2O taken up) on each face of the cell. What changes is the compound.", "A free film of non-polar orthorhombic (Pbcn) HfO2 with (001) faces, 6 layers of cations thick, at its crystal's own lattice, with n × (H2O taken up) on each face of the cell. What changes is the number n."], "method": "Plane-wave PAW DFT in VASP 6.6.1, with static nuclei and a 600 eV cutoff, on a neutral periodic film of Hf12O26H4 with 14 Å of vacuum and a dipole correction. It was cut from the crystal's r²SCAN+rVV10 structure (indexed on a cell of 4.899, 5.708 and 5.204 Å at 90.0°, 90.0° and 90.0°), with a face of 4.899 × 5.708 Å at 90.0°. Energies are on a 2×2 k-mesh that is shifted off Γ. Levels are on a 2×2 one with Γ, which can miss a band's edge, and so are HSE06's energies, as differences from r²SCAN+rVV10's. One-shot HSE06 is HSE06's energy and levels on r²SCAN+rVV10's orbitals, without self-consistency. There is no vibrational energy, substrate or electrode. The learned potential PET-MAD, with an electrostatic term of ours, relaxed 620 arrangements of a face on 2 cuts of the crystal, with the inside held, and then 61 whole films. It also relaxed 6 starts made from the forms that like films take at another thickness or strain, in a smaller cell or in a like compound. With steps from PET-MAD, r²SCAN+rVV10 relaxed 3 structures, and this is the lowest that keeps the phase. The others ended +0.09 and +0.23 eV from it. No larger cell was searched, and no other phase unless this film or a like one fell into it. Every atom was free, with no symmetry. The other functionals' values are single points on that structure and on its crystal's. By our own marks, a film keeps its phase if at most a twentieth of its middle layers' bonds break, as few are new, and as vectors they lie within 0.35 Å of the crystal's on average. A bond that moves by over 1.2 Å counts as broken.", "known_errors": ["r²SCAN+rVV10's adsorption energies of water, with no vibrations, against 10 heats measured on oxides' powders: 39% off on average (our mark is 25%), and 10 are too large in size; the changes between them are 59% off (mark 50%), and 26 of 33 go the right way. This missed our marks.", "r²SCAN+rVV10's adsorption energies of water and ammonia, with no vibrations, against 6 from thermal desorption off single faces of TiO2 and MgO: 24% off on average (our mark is 25%), and 5 are too large in size; the changes between them are 40% off (mark 50%), and 6 of 6 go the right way. This met our marks.", "r²SCAN+rVV10's surface energies with water, against 7 measured on powders: 62% off on average (our mark is 25%), and 0 are too large in size; the changes between them are 92% off (mark 50%), and 13 of 17 go the right way. This missed our marks.", "The crystals' ionisation energies in HSE06, one-shot or self-consistent, against 9 from photoemission on oxides and GaN: 7% off on average (our mark is 10%), and 3 are too large in size; the changes between them are 71% off (mark 50%), and 24 of 27 go the right way. This missed our marks.", "A search with twice the effort, from another seed, found a lower form, by over 0.02 J/m², in 3 of 34 films with an ending or moved ions that keep their phase. The largest gain was 0.09 J/m², or 8% of their mean surface energy.", "The records give the forms so found, but a film with no such start may have missed as much.", "With hydrogen on the faces, the levels depend on which of several nearly tied arrangements is lowest. In 33 of our first 94 watered films with several forms, those within 0.1 eV of each other differed by over 0.5 eV in the vacuum's step, and by up to 1.9 eV, or 30% of an ionisation energy.", "In PBEsol, Quantum ESPRESSO's energies for each area differ from VASP's by 1.1% on average, in 82 of our bare films.", "On average over the 348 of our bare HfO2 films that had both, one-shot HSE06 differs from self-consistent HSE06 by 0.3% in the energy for each area, +0.05 eV (+0.6%) in the ionisation energy and +0.13 eV (+2.5%) in the gap.", "Another code, our DFT code, with its own PAW files, puts the polar, antipolar and tetragonal crystals' r²SCAN+rVV10 energies over the monoclinic's within 2.1 meV per cation of VASP's, and within 3.5%."], "thickness_at_the_crystal's_density_nm": 1.56, "r²SCAN+rVV10_phase": "Of the 36 bonds that its middle has as cut, it has broken 0, and it has made 0 new. As vectors they lie 0.04 Å from the crystal's. The coordination there is 5.9. So it keeps its phase.", "energies": {"about": "The film's energy over that of its crystal and the gases, for the area of its two faces, so it's their mean. The cell takes up 2 H2O, as free molecules at 0 K.", "surface_energy_J_per_m2": {"r²SCAN+rVV10": 0.899, "r²SCAN": 0.753, "PBEsol": 0.664, "LDA": 0.651, "one-shot HSE06": 0.708, "HSE06": 0.703, "spread_as_percent_of_the_main_value": 28}, "the_compound's_usual_phase": "monoclinic (P2₁/c)", "the_film's_energy_over_that_phase's_crystal_and_the_gases_meV_per_cation": {"r²SCAN+rVV10": 381.9, "r²SCAN": 311.7, "PBEsol": 326.3, "LDA": 374.3, "one-shot HSE06": 271.4, "HSE06": 270.0}, "its_own_crystal's_part_of_that_meV_per_cation": {"r²SCAN+rVV10": 120.4, "r²SCAN": 92.7, "PBEsol": 133.1, "LDA": 184.9, "one-shot HSE06": 65.4, "HSE06": 65.5}, "coverage": "3.58 × (H2O taken up) per nm²", "energy_of_the_change_from_the_bare_film_eV": {"for": "each (H2O taken up)", "r²SCAN+rVV10": -1.957, "r²SCAN": -1.821, "PBEsol": -1.751, "LDA": -2.125, "one-shot HSE06": -1.646, "HSE06": -1.646, "methods_agree_on_the_sign": "yes"}}, "r²SCAN+rVV10_stress": {"about": "The film's stress beyond its crystal's, as the mean of its two faces. It's positive where a face would shrink, and x is along the cell's first axis.", "surface_stress_N_per_m": {"xx": 0.66, "yy": -0.43, "xy": -0.01}}, "levels_eV": {"the_top's_vacuum_over_the_bottom's": {"r²SCAN+rVV10": -0.01, "r²SCAN": -0.01, "PBEsol": -0.01, "LDA": -0.01, "HSE06": -0.01}, "about_the_edges": "Against the vacuum beside each face. The film's own edges are its last filled and first empty levels, wherever in the film they lie. The crystal's edges are those of the bulk, placed by the mean potential at the middle layers' cations, so they leave out surface states and confinement.", "the_film's_own_edges": {"r²SCAN+rVV10": {"top": {"ionisation_energy": 6.49, "electron_affinity": 1.61}, "bottom": {"ionisation_energy": 6.5, "electron_affinity": 1.61}, "gap": 4.88}, "one-shot HSE06": {"top": {"ionisation_energy": 7.26, "electron_affinity": 1.17}, "bottom": {"ionisation_energy": 7.26, "electron_affinity": 1.18}, "gap": 6.08}, "HSE06": {"top": {"ionisation_energy": 7.26, "electron_affinity": 1.29}, "bottom": {"ionisation_energy": 7.27, "electron_affinity": 1.3}, "gap": 5.97}}, "the_crystal's_edges": {"r²SCAN+rVV10": {"top": {"ionisation_energy": 6.75, "electron_affinity": 1.38}, "bottom": {"ionisation_energy": 6.76, "electron_affinity": 1.38}, "gap": 5.38}, "one-shot HSE06": {"top": {"ionisation_energy": 7.5, "electron_affinity": 0.9}, "bottom": {"ionisation_energy": 7.51, "electron_affinity": 0.91}, "gap": 6.6}, "HSE06": {"top": {"ionisation_energy": 7.52, "electron_affinity": 1.03}, "bottom": {"ionisation_energy": 7.53, "electron_affinity": 1.04}, "gap": 6.48}}, "change_in_the_crystal's_ionisation_energy_from_the_bare_film_as_the_faces'_mean": {"r²SCAN+rVV10": -0.93, "one-shot HSE06": -0.93, "HSE06": -0.89, "methods_agree_on_the_sign": "yes"}}, "r²SCAN+rVV10_structure": {"about": "Coordinations are Hoppe's effective ones, with their weighted bond lengths. An anion's charge is Bader's, with its hydrogens'. A face's anions are those down to 1.2 Å under its outer layer of cations.", "space_group_within_0.05_A": "P2_1", "its_cut_leaves_two_like_faces": true, "the_crystal": {"coordination": 5.9, "bond_A": 2.081, "bader_charge_e": 2.67, "anions": ["8 O on 3 cations at 2.09 Å, -1.33 e"]}, "layers_of_cations_from_the_top": {"coordination": [5.3, 5.9, 5.9, 5.9, 5.9, 5.3], "bond_A": [2.055, 2.078, 2.082, 2.082, 2.078, 2.055], "bader_charge_e": [2.64, 2.66, 2.67, 2.67, 2.66, 2.64]}, "spacings_between_them_A": [2.618, 2.606, 2.6, 2.606, 2.618], "their_changes_from_the_crystal's_percent": [0.6, 0.1, -0.1, 0.1, 0.6], "each_face's_anions_and_any_foreign_ones_inside": {"top": ["1 O on 2 cations at 1.96 Å, -1.26 e", "2 O on 3 cations at 2.11 Å, -1.35 e", "1 OH on 1 cation at 2.03 Å, -0.68 e", "1 OH on 2 cations at 2.11 Å, -0.68 e"], "bottom": ["1 O on 2 cations at 1.96 Å, -1.26 e", "2 O on 3 cations at 2.11 Å, -1.35 e", "1 OH on 1 cation at 2.03 Å, -0.68 e", "1 OH on 2 cations at 2.11 Å, -0.68 e"]}, "cell_A": [[4.899, 0.0, 0.0], [0.0, 5.708, 0.0], [0.0, 0.0, 32.3]], "fractional_positions": {"H": "0.7017 0.3294 0.7833; 0.0373 0.4654 0.7429; 0.5374 0.0329 0.2571; 0.2016 0.1690 0.2167", "O": "0.7439 0.3671 0.7551; 0.1868 0.5597 0.7294; 0.2677 0.0686 0.7269; 0.6983 0.6299 0.6784; 0.7843 0.1180 0.6750; 0.2853 0.3822 0.6479; 0.2144 0.8812 0.6456; 0.7708 0.8950 0.5933; 0.7313 0.3981 0.5925; 0.2743 0.6037 0.5684; 0.2236 0.1060 0.5676; 0.7722 0.1045 0.5126; 0.7239 0.6057 0.5122; 0.2237 0.8925 0.4878; 0.2721 0.3938 0.4874; 0.7234 0.3923 0.4324; 0.7741 0.8946 0.4316; 0.2315 0.1001 0.4075; 0.2710 0.6033 0.4067; 0.7145 0.6171 0.3544; 0.7856 0.1162 0.3521; 0.2843 0.3801 0.3250; 0.1975 0.8678 0.3215; 0.7667 0.4291 0.2730; 0.6869 0.9385 0.2706; 0.2439 0.1313 0.2449", "Hf": "0.4935 0.3262 0.7055; 0.0262 0.8466 0.6985; 0.5098 0.6674 0.6218; 0.0005 0.1818 0.6201; 0.9992 0.8182 0.5408; 0.4962 0.3227 0.5397; 0.9962 0.1756 0.4603; 0.4992 0.6800 0.4592; 0.5006 0.3164 0.3799; 0.0098 0.8308 0.3782; 0.5263 0.6518 0.3015; 0.9936 0.1722 0.2945"}}, "run_times": ["a crystal's r²SCAN+rVV10 relaxation in VASP, with steps from PET-MAD, 2 runs (12 atoms): 415 to 473 s each on 16 vCPUs (AMD EPYC).", "a search of the faces with the learned potential PET-MAD, 6 runs (36 to 42 atoms): 100 to 342 s each on 16 vCPUs (AMD EPYC, Intel Xeon).", "a film's r²SCAN+rVV10 relaxation in VASP, with steps from PET-MAD, 5 runs (36 to 42 atoms): 234 to 680 s each on 16 vCPUs (AMD EPYC, Intel Xeon).", "relaxations with the learned potential PET-MAD, 4 runs (36 to 42 atoms): 21 to 46 s each on 8 vCPUs (AMD EPYC, Intel Xeon).", "a film's single points in VASP, in r²SCAN+rVV10, r²SCAN, PBEsol and the LDA, with Bader's charges by critic2, 2 runs (36 to 42 atoms): 571 to 641 s each on 16 vCPUs (AMD EPYC).", "a film's one-shot HSE06 single point in VASP, after one in r²SCAN+rVV10, 2 runs (36 to 42 atoms): 328 to 492 s each on 16 vCPUs (AMD EPYC).", "a film's HSE06 single point in VASP, after one in r²SCAN+rVV10, 2 runs (36 to 42 atoms): 1,386 to 2,891 s each on 32 vCPUs (AMD EPYC).", "a crystal's single points in VASP, in r²SCAN+rVV10, r²SCAN, PBEsol and the LDA, with Bader's charges by critic2 (12 atoms): 202 s on 8 vCPUs (AMD EPYC).", "a crystal's one-shot HSE06 single point in VASP, after one in r²SCAN+rVV10, 3 runs (12 atoms): 113 to 192 s each on 8 vCPUs (AMD EPYC).", "a crystal's HSE06 single point in VASP, after one in r²SCAN+rVV10 (12 atoms): 413 s on 16 vCPUs (Intel Xeon).", "a crystal's single points in VASP, in r²SCAN+rVV10, r²SCAN, PBEsol and the LDA, with Bader's charges by critic2, 2 runs (12 atoms): 176 to 228 s each on 16 vCPUs (AMD EPYC).", "a crystal's HSE06 single point in VASP, after one in r²SCAN+rVV10, 2 runs (12 atoms): 583 to 905 s each on 32 vCPUs (AMD EPYC).", "a molecule's r²SCAN+rVV10 relaxation in VASP, and its single points in the other functionals (3 atoms): 457 s on 16 vCPUs (AMD EPYC)."]}